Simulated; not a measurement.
{"formula": "NbCo3Ga2", "space_group": "P4/mmm", "property": "optical response and colour of a metal", "method": {"name": "r²SCAN", "program": "dft", "known_error": "In our tests on 21 metals, its reflectance near 633 nm missed the measured one by 4 percentage points in the median, but by 19 to 28 in copper, TiN and AuAl₂, and in an earlier test by 38 in VN."}, "notes": ["The spectrum is that of independent particles, without local fields or spin–orbit coupling. The free electrons' damping isn't calculated, but taken as 0.1 eV. The transitions between bands are smeared by 0.1 eV, and their lifetimes, which would smooth peaks and dips, are left out.", "A reflectance is a flat surface's at normal incidence, and the colour is that of its mirror reflection in daylight. They and ε are means over polarisations. The film is free-standing and has that mean ε, and the sunlight is AM1.5G. The sphere is far smaller than the wavelength, and a value for a range is a mean over photon energy.", "These are the figures of the magnetic order that is given, and can change much with that order. The plasma energy and colour can be far off if the moments are false.", "The lowest plasmon is taken as the first energy at which ε₁ rises through zero with an ε₂ under 2, or under 5 if that zero is sharp. The strongest peak of energy loss can lie far higher. Over 8 eV ε₁ often grazes zero, so the plasmon can be many eV wide, and another zero could have counted. Its energy hasn't been tested against measurement.", "The remaining notes are on the crystal's structure and ground state.", "r²SCAN puts the magnetic metals Cr, Fe and Co too low in energy beside many of their compounds, so one that has been made can seem unstable, most of all where that element is among its competing phases.", "r²SCAN can give a metal moments that are too large, or that the real one lacks, and can choose the wrong order."], "values": {"unscreened_plasma_energy_of_free_electrons_eV": 4.14, "least_unscreened_plasma_energy_over_polarisations_eV": 2.77, "polarisation_of_plasmon_and_onset": "across c", "lowest_plasmon_eV": 19.34, "interband_onset_eV": null, "reflectance_percent": {"450 nm": 45, "550 nm": 50, "633 nm": 49, "650 nm": 50}, "permittivity_at_633_nm": {"ε1": 3.0, "ε2": 18}, "interband_ε2": {"0.5 eV": 38, "0.75 eV": 35, "1 eV": 42, "1.25 eV": 29, "1.5 eV": 23, "2 eV": 18, "3 eV": 14, "5 eV": 12}, "colour_CIELAB": {"L*": 76, "a*": -3, "b*": 4, "C*": 5}, "sunlight_absorbed_by_an_opaque_piece_percent": 45, "daylight_through_a_10_nm_film_percent": 24, "width_of_hyperbolic_range_eV": 0.0, "absorption_of_a_small_sphere_in_water_um2_per_um3": {"400 to 700 nm": 14, "700 to 1350 nm": 5.4}, "mean_interband_ε2_from_800_to_2500_nm": 34}, "structure": {"cell": {"a": 2.852, "c": 9.355}, "sites": [["Nb", "1a", 0, 0, 0], ["Co", "1d", 0.5, 0.5, 0.5], ["Co", "2h", 0.5, 0.5, 0.1877], ["Ga", "2g", 0, 0, 0.3431]], "relaxed_in": "r²SCAN", "starting_structure": "a guess, made by putting other elements into a known structure and scaling its cell"}, "ground_state": {"method": "r²SCAN", "program": "dft", "energy_above_hull_meV_per_atom": 114, "magnetic_order": "antiferromagnetic"}, "notes_on_the_results": {"notes": ["The free electrons' plasma energy is 4.14 eV (4.7 across c and 2.8 along c). The plasmon is given for light polarised across c, where the crystal conducts best. That polarisation's ε₁ first rises through zero at 0.93 eV, but with an ε₂ of 28 that is too damped to count as a plasmon. The lowest zero that is sharp, or has little loss, is the plasmon at 19.34 eV.", "For light polarised across c, the ε₂ of the transitions between bands is already over 1 at 0.3 eV, the lowest energy that is looked at, so no onset is given. A clear window, in which it stays under 1 just above the plasmon, is looked for only where the plasmon lies under 5 eV.", "At 633 nm, depending on the polarisation, it reflects 51% across c and 45% along c, a contrast of 6 points.", "The absorption of a small sphere of it in water has no strong, clear peak between 0.5 and 5 eV, but rises to 39 μm² per μm³ by 5 eV. The sphere's plasmon needs ε₁ near −3.5 and a small ε₂.", "From 1.02 eV to 1.83 eV, ε₁ is negative for one polarisation and positive for another, and that is the widest of several such stretches. But to count as hyperbolic it has to be larger in size than ε₂ in both, and no such range is 0.05 eV wide. Within that stretch it comes nearest at 1.72 eV, where ε is 2.3 + 21i across c and −2.0 + 19i along c."]}, "run_times": {"this_property": ["r²SCAN single point with independent-particle optics (12 atoms, 576 k-points, 181 bands, k·p interpolation between the k-points, spin-polarised): 90 s on 16 vCPUs (AMD EPYC)."]}}